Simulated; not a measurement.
{"formula": "Zr2OsSi2", "space_group": "P4/mbm", "property": "orbital make-up of the electronic states", "method": {"name": "r²SCAN, with Löwdin's projections of the states", "program": "our DFT code", "known_error": "In our tests on 61 crystals, our DFT code and VASP agreed within 0.05 eV on a centre and 1 point on a share nine times in ten, but another choice of orbitals often changes a share by 10 to 60% of itself, and typically moves a centre by 0.1 eV, or by 0.3 for an early metal's d and 0.7 for a metal's p."}, "notes": ["Our DFT code projects the states on free atoms' orbitals, made orthogonal by Löwdin's method, and our own script averages over energy, so counts and shares are approximate.", "A shell's centre is the mean energy of the middle 80% of its filled states, over all its element's atoms, and its marks are the means around their 10% and 90% points. Its count includes its share of the bonds, so a formally empty shell has one too.", "Energies are from the Fermi level, and states are counted down to −12 eV, or −17 for Zr 4d and Si 3p. A shell may have gaps between its marks, so its centre is a mean and needn't be a level. Weight in a distant band can pull a mark far out, and the centre too.", "Densities of states are of both spins, and are converged to about 5%, except beside narrow peaks and in dips. Those at the Fermi level are averaged over about 0.1 eV, so beside a steep edge they take in its tail.", "The rest of the states lies in shells that aren't named, such as most elements' outer s, or in no orbital, as between the atoms. Most metals' empty p shells aren't projected on, so their neighbours' counts and shares take in part of that weight.", "These states are calculated without spin–orbit coupling, which would split Os 5d."], "structure": {"cell": {"a": 6.315, "c": 4.176}, "sites": [["Zr", "4g", 0.1741, 0.6741, 0], ["Os", "2b", 0, 0, 0.5], ["Si", "4h", 0.3645, 0.8645, 0.5]], "relaxed_in": "r²SCAN", "starting_structure": "a calculated one from the Open Quantum Materials Database"}, "values": {"filled_shells": {"Zr 4d": {"electrons_per_atom": 3.1, "centre_eV": -2.39, "lower_mark_eV": -6.3, "upper_mark_eV": -0.4}, "Os 5d": {"electrons_per_atom": 7.1, "centre_eV": -2.5, "lower_mark_eV": -5.0, "upper_mark_eV": -0.7}, "Si 3p": {"electrons_per_atom": 2.9, "centre_eV": -3.62, "lower_mark_eV": -6.8, "upper_mark_eV": -1.4}}, "states_at_the_fermi_level_per_eV_per_atom": 0.3, "mean_states_per_eV_per_atom_in_ranges_from_the_fermi_level": {"−1.5 to 0 eV": 0.62, "−0.3 to 0 eV": 0.52, "0 to 0.3 eV": 0.16, "0 to 1.5 eV": 0.43}, "shares_at_the_fermi_level_percent": {"Zr 4d": 57, "Os 5d": 21, "Si 3p": 8, "the rest": 14}, "states_at_the_fermi_level_per_eV_per_atom_of_its_element": {"Zr 4d": 0.43, "Os 5d": 0.31, "Si 3p": 0.061}}, "ground_state": {"method": "r²SCAN", "program": "our DFT code", "energy_above_hull_meV_per_atom": 12, "magnetic_order": "none"}, "notes_on_the_results": {"notes": ["Within 1.5 eV of the Fermi level the density of states, per eV and atom and averaged over about 0.1 eV, is highest (0.93) at the lower end of that range. Within 1.5 eV of the Fermi level it is lowest (0.13) at +0.20 eV."]}, "run_times": {"this_property": ["Our DFT code, r²SCAN single point with density of states (10 atoms, 324 k-points, 1,936-point k-mesh for the density of states): 25 s on 16 vCPUs (Intel Xeon)."]}}